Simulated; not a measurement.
{"formula": "C4H8N6", "space_group": "P2_1/c", "property": "refractive index and optical absorption", "method": {"name": "r²SCAN+rVV10 by independent particles, moved to HSE06's gap, without excitons, local fields, phonons or spin–orbit coupling", "program": "dft", "known_error": "In our tests on three crystals of molecules or rare-gas atoms the refractive index was 6 to 9% too high, partly because their relaxed cells are denser than the measured ones."}, "notes": ["Local fields, which are strong in a molecule or a molecular ion, would lower the index most along its bonds, and can halve the birefringence.", "The onsets rest on HSE06's gap, which is too narrow in such crystals, and leave out excitons, which lower a real edge and so take back much of that error, or reverse it. In our two tests, that gap lay 0.3 and 0.4 eV above the measured edge of absorption.", "Coordinates of k are in the reciprocal axes of the conventional cell.", "The remaining notes are on the crystal's structure and ground state.", "In a crystal of molecules, the gap in r²SCAN+rVV10 was typically 35 to 45% narrower than by G₀W₀ in our tests."], "values": {"refractive_index_at_long_wavelengths": 1.72, "electronic_permittivity": 2.97, "refractive_index_at_589_nm": 1.76, "refractive_index_at_589_nm_by_polarisation": {"at 25° from a": 1.58, "at 16° from c": 1.82, "along b": 1.87}, "birefringence_at_long_wavelengths": 0.255, "birefringence_at_589_nm": 0.289, "abbe_number": 25, "onset_of_direct_absorption_at_1_per_μm_eV": 4.36, "onset_above_band_gap_eV": 0.07, "onset_of_direct_absorption_at_10_per_μm_eV": 4.4, "direct_absorption_at_589_nm_per_μm": 0, "efficiency_of_an_ideal_solar_cell_0.5_μm_thick_by_direct_absorption_percent": 0.0}, "structure": {"cell": {"a": 7.276, "b": 7.425, "c": 11.811, "beta": 98.54}, "sites": [["C", "4e", 0.114, 0.2414, 0.059], ["C", "4e", 0.1212, 0.1679, 0.2699], ["C", "4e", 0.1669, 0.1136, 0.156], ["C", "4e", 0.376, 0.727, 0.053], ["H", "4e", 0.0291, 0.6873, 0.2357], ["H", "4e", 0.0215, 0.1551, 0.584], ["H", "4e", 0.0497, 0.173, 0.9818], ["H", "4e", 0.1697, 0.0677, 0.3348], ["H", "4e", 0.1855, 0.2021, 0.7954], ["H", "4e", 0.239, 0.1937, 0.5373], ["H", "4e", 0.3856, 0.6518, 0.2211], ["H", "4e", 0.4812, 0.5009, 0.1287], ["N", "4e", 0.2512, 0.5387, 0.6542], ["N", "4e", 0.2867, 0.5325, 0.4477], ["N", "4e", 0.3007, 0.6058, 0.5557], ["N", "4e", 0.3499, 0.6532, 0.3861], ["N", "4e", 0.4059, 0.6963, 0.9457], ["N", "4e", 0.4099, 0.6159, 0.1414]], "relaxed_in": "r²SCAN+rVV10", "starting_structure": "a measured one from the Crystallography Open Database"}, "ground_state": {"method": "r²SCAN+rVV10", "program": "dft", "energy_above_hull_meV_per_atom": 265, "magnetic_order": "none"}, "notes_on_the_results": {"notes": ["Every transition is moved up by 0.97 eV, which makes the least direct gap 4.36 eV, as in HSE06. The band gap in HSE06 is 4.30 eV, and without phonons nothing is absorbed between the two.", "The transition across r²SCAN+rVV10's least direct gap, at the zone-boundary point k = (0.5, 0, 0), is weak: its Kane energy 2|p|²/m is 0.67 eV, as a mean over polarisations. The first transition at that point whose mean Kane energy is 1 eV or more lies 1.72 eV higher. But absorption is strong just above that gap, so the transition across the least direct gap doesn't describe the edge.", "Some polarisation reaches 1 per μm at 4.36 eV, and at 4.48 eV all of them do, a spread of 0.11 eV. The first polarisation lies along b and the last at 27° from c, 90° apart.", "Up to 11 eV, the mean ε₂, smoothed by 0.1 eV, has 5 peaks, of which the lowest in energy and the most prominent are 2.7 at 4.6 eV, 2.6 at 6.1 eV, 3.1 at 7.4 eV and 1.9 at 8.9 eV."]}, "run_times": {"this_property": ["HSE06 single point with band energies (72 atoms, 12 k-points, bands at 7 k-points): 72 s on 16 vCPUs (Intel Xeon).", "r²SCAN+rVV10 single point with independent-particle optics (72 atoms, 36 k-points, 18-point k-mesh for the optics, 270 bands, k·p interpolation between the k-points): 44 s on 16 vCPUs (Intel Xeon).", "r²SCAN+rVV10 single point with independent-particle optics (72 atoms, 36 k-points, 1 k-point for the optics, 98 empty bands): 51 s on 16 vCPUs (Intel Xeon).", "Together these used 45 vCPU-minutes."]}}